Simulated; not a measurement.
{"formula": "PuAuAs2", "space_group": "P4/nmm", "property": "orbital make-up of the electronic states", "method": {"name": "r²SCAN, with Löwdin's projections of the states", "program": "our DFT code", "known_error": "In our tests on 61 crystals, our DFT code and VASP agreed within 0.05 eV on a centre and 1 point on a share nine times in ten, but another choice of orbitals often changes a share by 10 to 60% of itself, and typically moves a centre by 0.1 eV, or by 0.3 for an early metal's d and 0.7 for a metal's p."}, "notes": ["Our DFT code projects the states on free atoms' orbitals, made orthogonal by Löwdin's method, and our own script averages over energy, so counts and shares are approximate.", "A shell's centre is the mean energy of the middle 80% of its filled states, over all its element's atoms, and its marks are the means around their 10% and 90% points. Its count includes its share of the bonds, so a formally empty shell has one too.", "Energies are from the Fermi level, and states are counted down to −12 eV, or −17 for Pu 6d, As 4s and As 4p. A shell may have gaps between its marks, so its centre is a mean and needn't be a level. Weight in a distant band can pull a mark far out, and the centre too.", "In reality the 5f states of Pu are much changed by spin–orbit coupling and by correlation, which are left out, so their figures are only a rough guide.", "Densities of states are of both spins, and are converged to about 5%, except beside narrow peaks and in dips. Those at the Fermi level are averaged over about 0.1 eV, so beside a steep edge they take in its tail.", "The rest of the states lies in shells that aren't named, such as most elements' outer s, or in no orbital, as between the atoms. Most metals' empty p shells aren't projected on, so their neighbours' counts and shares take in part of that weight.", "The d shell of Pu is wide enough to take in part of the neighbours' states, so its weight in the filled states and at the Fermi level can be too high.", "These states are calculated without spin–orbit coupling, which would split Au 5d.", "The remaining notes are on the crystal's structure and ground state.", "A partly filled 5f shell has several states in r²SCAN, and a calculation can end in one that is up to 0.1 eV per atom above the lowest, with another gap and another ranking of the magnetic orders. In our tests, r²SCAN's volumes for metals with moments on plutonium ran from 6% too small to 10% too large.", "The ground state's moments on plutonium are the spins alone, without the orbital moments that spin–orbit coupling brings. The real moments on plutonium, and their order, may be quite different, and in many such metals they vanish.", "DFT can miss strong correlation in the 5f bands of plutonium, so the real states at the Fermi level may be quite different.", "r²SCAN can give a metal moments that are too large, or that the real one lacks, and can choose the wrong order."], "values": {"filled_shells": {"Pu 6d": {"electrons_per_atom": 2.5, "centre_eV": null, "lower_mark_eV": null, "upper_mark_eV": -1.0}, "Pu 5f": {"electrons_per_atom": 5.3, "centre_eV": -1.08, "lower_mark_eV": -2.0, "upper_mark_eV": -0.3}, "Au 5d": {"electrons_per_atom": 9.6, "centre_eV": -4.82, "lower_mark_eV": -6.3, "upper_mark_eV": -2.6}, "As 4s": {"electrons_per_atom": 1.5, "centre_eV": -10.79, "lower_mark_eV": -12.1, "upper_mark_eV": -6.0}, "As 4p": {"electrons_per_atom": 3.4, "centre_eV": -2.93, "lower_mark_eV": -6.1, "upper_mark_eV": -0.9}}, "states_at_the_fermi_level_per_eV_per_atom": 0.3, "mean_states_per_eV_per_atom_in_ranges_from_the_fermi_level": {"−1.5 to 0 eV": 1.17, "−0.3 to 0 eV": 0.68, "0 to 0.3 eV": 0.62, "0 to 1.5 eV": 0.54}, "shares_at_the_fermi_level_percent": {"Pu 5f": 65, "As 4p": 23, "Pu 6d": 6, "As 4s": 2, "Au 5d": 2, "the rest": 2}, "states_at_the_fermi_level_per_eV_per_atom_of_its_element": {"Pu 6d": 0.077, "Pu 5f": 0.79, "Au 5d": 0.019, "As 4s": 0.013, "As 4p": 0.14}}, "structure": {"origin_choice": 2, "cell": {"a": 4.077, "c": 9.896}, "sites": [["Pu", "2c", 0.25, 0.25, 0.2704], ["Au", "2a", 0.75, 0.25, 0], ["As", "2b", 0.75, 0.25, 0.5], ["As", "2c", 0.25, 0.25, 0.8084]], "relaxed_in": "r²SCAN", "starting_structure": "a guess, made by putting other elements into another crystal's structure, and relaxing or resizing it with learned potentials"}, "ground_state": {"method": "r²SCAN", "program": "our DFT code", "energy_above_hull_meV_per_atom": 0, "magnetic_order": "antiferromagnetic"}, "notes_on_the_results": {"notes": ["Part of Pu 6d lies far down, among the s bands, which pull its lower mark down to −11.3 eV, and can pull its centre too, which comes out at −4.26 eV, so neither is given as a value.", "Within 1.5 eV of the Fermi level the density of states, per eV and atom and averaged over about 0.1 eV, is highest (2.08) at −1.00 eV. It stays above half of that from −1.63 to −0.68 eV, which reaches beyond those 1.5 eV. Within 1.5 eV of the Fermi level it is lowest (0.25) at +1.05 eV."]}, "run_times": {"this_property": ["Our DFT code, r²SCAN single point with density of states (16 atoms, 288 k-points, 23×23×23 k-mesh for the density of states, spin-polarised): 11 min on 16 vCPUs (Intel Xeon)."]}}